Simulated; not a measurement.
{"formula": "Ba3SbO", "space_group": "Pm-3m", "property": "optical response and colour of a metal", "method": {"name": "r²SCAN+rVV10", "program": "dft", "known_error": "In our tests on 21 metals, its reflectance near 633 nm missed the measured one by 4 percentage points in the median, but by 19 to 28 in copper, TiN and AuAl₂, and in an earlier test by 38 in VN."}, "notes": ["The spectrum is that of independent particles, without local fields or spin–orbit coupling. The free electrons' damping isn't calculated, but taken as 0.1 eV. The transitions between bands are smeared by 0.1 eV, and their lifetimes, which would smooth peaks and dips, are left out.", "A reflectance is a flat surface's at normal incidence, and the colour is that of its mirror reflection in daylight. They and ε are means over polarisations. The film is free-standing and has that mean ε, and the sunlight is AM1.5G. The sphere is far smaller than the wavelength, and a value for a range is a mean over photon energy. The dip is the lowest clear local minimum from 390 to 750 nm, and its place is only rough.", "The lowest plasmon is taken as the first energy at which ε₁ rises through zero with an ε₂ under 2, or under 5 if that zero is sharp. The strongest peak of energy loss can lie far higher."], "values": {"unscreened_plasma_energy_of_free_electrons_eV": 3.49, "lowest_plasmon_eV": 1.58, "interband_onset_eV": null, "width_of_clear_window_above_plasmon_eV": 0.0, "reflectance_percent": {"450 nm": 31, "550 nm": 22, "633 nm": 11, "650 nm": 10}, "permittivity_at_633_nm": {"ε1": 3.7, "ε2": 1.3}, "dip_in_reflectance": {"wavelength_nm": 740, "reflectance_percent": 6}, "interband_ε2": {"0.5 eV": 18, "0.75 eV": 14, "1 eV": 5.9, "1.25 eV": 1.7, "1.5 eV": 1.9, "2 eV": 1.0, "3 eV": 8.8, "5 eV": 4.5}, "colour_CIELAB": {"L*": 53, "a*": -9, "b*": -17, "C*": 19}, "sunlight_absorbed_by_an_opaque_piece_percent": 61, "daylight_through_a_10_nm_film_percent": 74, "absorption_of_a_small_sphere_in_water_um2_per_um3": {"400 to 700 nm": 9.2, "700 to 1350 nm": 23}, "mean_interband_ε2_from_800_to_2500_nm": 7.2}, "structure": {"cell": {"a": 5.37}, "sites": [["Ba", "3c", 0, 0.5, 0.5], ["Sb", "1a", 0, 0, 0], ["O", "1b", 0.5, 0.5, 0.5]], "relaxed_in": "r²SCAN+rVV10", "starting_structure": "a calculated one from the Alexandria database"}, "ground_state": {"method": "r²SCAN+rVV10", "program": "dft", "energy_above_hull_meV_per_atom": 29, "magnetic_order": "none"}, "notes_on_the_results": {"notes": ["With the transitions between bands, the lowest plasmon lies at 1.58 eV, where the mean ε₁ rises through zero and ε₂, with the free electrons' part, is 1.9.", "Up to 8 eV, the mean ε₂ of the transitions between bands has local peaks of 8.8 at 3.0 eV, 8.2 at 4.2 eV and 5.7 at 5.5 eV. It is already over 1 at 0.3 eV, the lowest energy that is looked at, so no onset is given. It is over 1 at the plasmon, so no clear window, in which it would stay under 1, opens there.", "Between 0.5 and 5 eV, a small sphere of it in water absorbs with its most prominent peak at 1.32 eV, where its cross-section for each volume is 77 μm² per μm³ and ε is −3.4 + 1.8i. The sphere's plasmon needs ε₁ near −3.5 and a small ε₂."]}, "run_times": {"this_property": ["r²SCAN+rVV10 single point with independent-particle optics (5 atoms, 500 k-points, 88 bands, k·p interpolation between the k-points): 33 s on 4 vCPUs (AMD EPYC)."]}}